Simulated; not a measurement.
{"formula": "Cs3Ac2NpTe6", "space_group": "C2/m", "property": "band gap", "method": {"name": "HSE06, without phonons or spin–orbit coupling", "program": "dft", "known_error": "We have no test on such magnets, and in our tests on four magnetic dioxides of actinides HSE06 missed the measured gap by 0.3 eV on average."}, "notes": ["The least direct gap is taken within one spin.", "Spin–orbit coupling, which is left out, splits a partly filled f shell, and may change this gap markedly.", "Coordinates of k are in the reciprocal axes of the conventional cell.", "The remaining notes are on the crystal's structure and ground state.", "A partly filled 5f shell has several states in r²SCAN, and a calculation can end in one that is up to 0.1 eV per atom above the lowest, with another gap and another ranking of the magnetic orders.", "The ground state's moments on neptunium are the spins alone, without the orbital moments that spin–orbit coupling brings. The real moments on neptunium, and their order, may be quite different, or they may vanish.", "r²SCAN+rVV10 can choose the wrong magnetic order, or give one to a crystal that really has none."], "caution": "The crystal's structure or ground state is in some doubt; see the notes after the results.", "values": {"band_gap_eV": 2.0, "gap_type": "indirect", "valence_top_at": "Γ", "conduction_bottom_at": "zone-boundary point k = (0, 1, 0)", "least_direct_gap_eV": 2.37, "least_direct_gap_at": "zone-boundary point k = (0.5, 0.5, −0.5)", "band_gap_with_spin_orbit_eV": null}, "structure": {"cell": {"a": 8.305, "b": 14.356, "c": 9.294, "beta": 107.25}, "sites": [["Cs", "2a", 0, 0, 0], ["Cs", "4g", 0, 0.3298, 0], ["Ac", "4h", 0, 0.1661, 0.5], ["Np", "2d", 0, 0.5, 0.5], ["Te", "4i", 0.2462, 0, 0.7026], ["Te", "8j", 0.228, 0.3395, 0.7011]], "relaxed_in": "r²SCAN+rVV10", "starting_structure": "a calculated one from the Alexandria database"}, "ground_state": {"method": "r²SCAN+rVV10", "program": "dft", "energy_above_hull_meV_per_atom": null, "band_gap_eV": 1.33, "band_gap_with_spin_orbit_eV": 1.04, "magnetic_order": "ferromagnetic", "kind_of_order_is_decided_in_this_method": false}, "notes_on_the_results": {"notes": ["Both edges belong to the majority spin.", "HSE06 with spin–orbit coupling isn't set up here for magnets. The change that the coupling makes in r²SCAN+rVV10 would leave a gap of 1.71 eV, but what it does to this partly filled shell there needn't hold in HSE06.", "The remaining notes are on the crystal's structure and ground state.", "The magnetic order is undecided, since the lowest states are too close to rank with confidence. The spins lie 8.3 Å or more apart and hardly couple, so they would be paramagnetic at all but the lowest temperatures.", "The gap depends on the order: in r²SCAN+rVV10 and on the same k-points, another state, with opposed spins and no net moment, has a gap that is 0.12 eV wider.", "A run with spin–orbit coupling can settle in several states, so it was started both afresh and from the saved density of a run without the coupling. The start from the density gives the values with the coupling, since it ended 189 meV per Np atom below the fresh start, which had a gap of 0.80 eV. These starts can't rule out a still lower state. Each run that read the density was on the DFT code, and its time includes a repeat of the run that saved it."]}, "run_times": {"this_property": ["HSE06 single point with band energies, 2 runs (12 atoms, 8 k-points, bands at 5 k-points, spin-polarised): 7.0 to 11 min each on 32 vCPUs (Intel Xeon).", "PBEsol+U single point, 2 runs (12 atoms, 5 k-points, spin-polarised): 27 s to 3.2 min each on 4 vCPUs (Intel Xeon).", "PBEsol+U search for the lowest filling of the orbitals (12 atoms, 5 k-points, spin-polarised, light settings): 2.6 min on 4 vCPUs (Intel Xeon).", "Together these used 9.9 vCPU-hours."]}}